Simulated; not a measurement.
{"formula": "PrCrO3", "space_group": "Pnma", "property": "effective masses", "method": {"name": "r²SCAN+U without spin–orbit coupling or phonons, as the bare bands' conductivity masses, averaged over each edge's carriers at 300 K", "program": "Our DFT code and BoltzTraP2 26.3.1"}, "notes": ["A carrier's mass is the harmonic mean over directions.", "The distance to the next band is the least at one k-point, among the states within 0.1 eV of the edge.", "Real 4f levels, which are left out, can lie within the gap, and then take the place of a band edge.", "The moments are held in their order, which a real crystal may have lost at 300 K. Another order, even of nearly the same energy, can halve or double a heavy mass.", "These masses can depend strongly on the U, and with the same U two codes differed by a quarter in one of our tests. Real carriers in such a crystal may hop as small polarons, which are left out.", "Coordinates of k are in the reciprocal axes of the conventional cell.", "The remaining notes are on the crystal's structure and ground state.", "Pr is calculated as trivalent, with its 4f electrons held in the core, so their moment and levels are left out. Its PAW file is pslibrary's, regenerated with an added f projector that was set by agreement with VASP.", "Pr's filled 4f level can really lie above the anions' bands, and narrow the gap greatly.", "In our tests on oxides, the gap in r²SCAN with a U missed measured ones by 0.5 eV on average, and was about as often too wide as too narrow.", "r²SCAN+U can choose the wrong magnetic order, or give one to a crystal that really has none."], "caution": "Some of these results are doubtful; see the notes after them.", "structure": {"cell": {"a": 5.507, "b": 7.748, "c": 5.474}, "sites": [["Pr", "4c", 0.0376, 0.25, 0.4914], ["Cr", "4a", 0, 0, 0], ["O", "4c", 0.4855, 0.25, 0.5748], ["O", "8d", 0.2165, 0.5403, 0.7163]], "relaxed_in": "r²SCAN+U (U = 1 eV on Cr)", "starting_structure": "a calculated one from the Materials Project"}, "values": {"electron_mass_mₑ": 1.1, "electron_masses_by_direction_mₑ": {"along b": 0.77, "along c": 1.4, "along a": 1.4}, "electron_density_of_states_mass_mₑ": 2.7, "effective_density_of_conduction_states_at_300_K_per_cm3": 1.1e+20, "conduction_bottom_at": "Γ", "distance_to_the_next_conduction_band_of_its_spin_eV": 0.0, "hole_mass_mₑ": 4.3, "hole_masses_by_direction_mₑ": {"along a": 3.9, "along b": 4.2, "along c": 4.8}, "hole_density_of_states_mass_mₑ": 7.6, "effective_density_of_valence_states_at_300_K_per_cm3": 5.3e+20, "valence_top_at": "zone-boundary point k = (0.5, 0, 0.5)", "distance_to_the_next_valence_band_of_its_spin_eV": 0.0}, "ground_state": {"method": "r²SCAN+U", "program": "our DFT code", "energy_above_hull_meV_per_atom": 0, "magnetic_order_without_4f_moments": "antiferromagnetic"}, "notes_on_the_results": {"notes": ["Two bands of one spin meet at the valence top."], "on_the_method": {"known_error": "We have no test on magnets or on bands as narrow as its holes', whose masses depend strongly on the functional and the U, and whose real carriers often hop as small polarons."}}, "run_times": {"this_property": ["Our DFT code, r²SCAN+U single point with band energies, 7 runs (20 atoms, 180 k-points, spin-polarised): from 16 s (bands at 1 k-point) to 60 s (bands at 320 k-points) on 16 vCPUs (AMD EPYC), summing to 4.5 min.", "BoltzTraP2, band interpolation and Boltzmann transport (20 atoms, 18 bands, 735 irreducible k-points): 45 s on 4 vCPUs (AMD EPYC).", "Together these used 75 vCPU-minutes."]}}